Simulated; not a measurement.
{"formula": "Zr5Bi3", "space_group": "P6_3/mcm", "property": "magnetic ground state among collinear orders", "method": {"name": "r²SCAN", "program": "dft", "known_error": "On metals with no moment on V to Ni or in an f shell in our tests, it told rightly whether a magnet has a net moment or is an antiferromagnet in 4 of 7, gave moments to 7 of 18 that have no magnetic order, and made weak magnets' moments several times too large. Its competing phases and elements may have used any of our builds. Put on one zero, their energies agreed within 0.13 meV per atom in nine of ten, but about one magnetic run in fifty ended in another state."}, "notes": ["The moments are spins alone, and a site's is that within a sphere whose radius is about 0.4 of its atom's shortest bond.", "A label such as Zr1 counts that element's sites, in the structure's order.", "The values with spin–orbit coupling rest on a further run, with no atom moved and the spins started along c. All the others leave it out.", "The polarisation is averaged over about 0.1 eV."], "caution": "Some of these results are doubtful; see the notes after them.", "values": {"magnetic_order": "ferromagnetic", "kind_of_order_is_decided_in_this_method": false, "net_moment_μB_per_formula_unit": 1.36, "magnetisation_T": 0.083, "site_moments_μB": {"Zr1": 0.05, "Zr2": 0.25}, "spin_polarisation_at_fermi_level_percent": 20, "with_spin_orbit": {"sizes_of_spin_moments_μB": {"Zr": {"from": 0.0, "to": 0.22}}, "net_spin_moment_μB_per_formula_unit": 1.09}, "without_it_on_the_same_k_points": {"sizes_of_spin_moments_μB": {"Zr": {"from": 0.0, "to": 0.23}}, "net_spin_moment_μB_per_formula_unit": 1.11}, "list_of_orders": [{"order": "parallel spins", "energy_meV_per_magnetic_atom": 0}, {"order": "spins opposed in none of the Zr2–Zr2 pairs at 3.67 Å and 2/3 at 5.17 Å", "energy_meV_per_magnetic_atom": 2.4}, {"order": "spins opposed in all of the Zr2–Zr2 pairs at 3.67 Å and none at 5.17 Å (0.2 μB on only 2/3 of the Zr)", "energy_meV_per_magnetic_atom": 7.4}, {"order": "no moments", "energy_meV_per_magnetic_atom": 14.6}]}, "structure": {"cell": {"a": 8.69, "c": 5.858}, "sites": [["Zr", "4d", "1/3", "2/3", 0], ["Zr", "6g", 0.255, 0, 0.25], ["Bi", "6g", 0.6146, 0, 0.25]], "relaxed_in": "r²SCAN", "starting_structure": "a calculated one from the Materials Project"}, "ground_state": {"method": "r²SCAN", "program": "dft", "energy_above_hull_meV_per_atom": 39}, "notes_on_the_results": {"notes": ["By their coarse meshes of k-points, the list's energies can be several meV off.", "Another structure of this formula, one built by analogy with a form of Zr₅Sb₃, in space group Pnma, lies 34 meV per atom below the crystal.", "The magnetic order is undecided, since the lowest states are too close to rank with confidence. One of them has opposed spins and no net moment, and the values are for another. DFT often gives a metal weak moments that the real one lacks, so this one's may not be real.", "This is the lowest state found from 13 collinear starts. The list's distances and energies, per magnetic atom, are from rougher runs with fewer k-points, on the structure relaxed from parallel spins. With the full k-points, and relaxed only where that promised a gain, the best other state lies 3.9 meV per magnetic atom higher. The atoms that count as magnetic here are 3/5 of the Zr."]}}